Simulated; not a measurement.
{"material": "amorphous SiO₂/largely crystalline HfO₂ with an oxide layer of 50% Eu and 50% Zr", "family": "dipole layers between amorphous silica and largely crystalline hafnia", "design": {"dopant": "Zr", "codopant": "Eu", "share": 50}, "added_cations_1e14_per_cm2": {"Eu": 3.63, "Zr": 3.63}, "method": "Learned potentials made this structure. NEP89 quenched the two films, and PET-MAD relaxed them, and then, with every mass set to 25 u, melted the middle of the stack at 5000 K, held it at 3200 K for 4.5 ps, cooled it to 1400 K in 9 ps and then to 100 K, and relaxed it. r²SCAN in VASP at 420 eV (PAW, Γ point, dipole correction) then relaxed it for up to 12 steps, towards 0.12 eV/Å. Atoms tagged 0 stayed where the potentials put them, and those tagged 2 moved as one body. A threshold shift is the vacuum step of a blank, which is the same stack with a layer of HfO₂, less this stack's. The learned potential is poor for open 4f shells, so it melted Y in place of Eu, and only the DFT relaxation tells the two apart. There Eu is trivalent, with its 4f electrons held in the core, so their levels are left out of the gap. Our DFT code has no PAW file of Eu, Gd or Yb with 4f in the core, so VASP calculated these cells. The undoped ones are our DFT code's.", "check_against_measurements": "This method missed its check: for six elements, differences between mean shifts were 0.32 V off, where 0.25 was allowed and predicting no change gives 0.44. That supports a large change's direction, and not its size. The other quantities are unchecked. No measured shift was compared for Eu. No measured shift was compared for Zr.", "limits": "There is no silicon channel, gate metal or fixed charge, and the layer was put at the interface by hand. The potentials have no explicit long-range electrostatics. PET-MAD's energies favour large dipoles more than r²SCAN's do, so it probably exaggerates differences between layers. The slab's free faces can set its gap. The melt's height is fixed by an assumed volume for each oxide, which the added thickness mostly repeats.", "note": "This is one small glass. Its step scatters from glass to glass by 0.6 to 1.2 V, depending on the layer, so only the mean of many is a prediction. A state's shares are of its weight inside VASP's PAW spheres, and another division would give other shares.", "zero_of_the_shifts": "The blank only adds HfO₂ to HfO₂, which should shift nothing, yet its vacuum step lies 0.26 ± 0.05 V from that of the stack with no layer, for an unknown cause. So the zero of these shifts is unsure by about that much, and those from the blank were mostly more negative than the measured ones.", "threshold_shift_of_all_cells_V": {"mean": -0.274, "standard_error": 0.07, "cells": 127, "mean_from_the_stack_with_no_layer": -0.013}, "r2SCAN": {"vacuum_step_hafnia_less_silica_eV": -1.659, "slab_gap_eV": 4.104, "highest_filled_state_shares": {"O": 0.91, "Si": 0.0, "Hf": 0.05, "Zr": 0.02, "Eu": 0.02}, "lowest_empty_state_shares": {"O": 0.14, "Si": 0.0, "Hf": 0.85, "Zr": 0.01, "Eu": 0.0}, "threshold_shift_V": 0.166, "largest_force_left_eV_per_angstrom": 1.776, "dopants": {"Eu": {"effective_coordination_number": 5.62, "oxygen_bond_angstrom": 2.334, "share_of_its_oxygens_on_Si": 0.25, "share_of_its_oxygens_on_Hf": 0.75}, "Zr": {"effective_coordination_number": 5.27, "oxygen_bond_angstrom": 2.069, "share_of_its_oxygens_on_Si": 0.42, "share_of_its_oxygens_on_Hf": 0.53}}, "Si_O_Si_bridges": 42, "oxygens_on_one_Si": 12, "O_O_bonds": 0}, "HSE06_on_that_structure": {"slab_gap_eV": 5.184}, "structure_from_the_learned_potentials": {"cell_angstrom": [10.5, 10.5, 29.0], "elements": "O Si Si O O Si Si O O Si O O Si O O O O O Si O O O O O O O O O Si O O Si O O O Si Si O O O Si O O O Si O O Si O O Si Si Si O Si O O O O Si O O Si Si Si O Si Si O O O O Hf Hf O Hf Hf O O O Hf Hf O O O O O O O O O O Hf O O O Hf Hf Hf O O O O O O Hf O Hf O O O O O O O O O Hf Hf Hf O O O Hf O O O Hf O O Hf Hf Hf O O Hf O O Hf O O Hf O Hf O Zr O O Zr O Eu O O O Zr O O O O O Eu O Eu O Zr Eu", "tags": "1000101111101001001100001010101011101111000010000101110001101010001001101211121122121222121222211212211122211212112222212111111212112122221111221111111111111111111111", "positions_angstrom": [[10.073, 10.387, 9.977], [2.773, 7.508, 5.976], [5.548, 6.995, 6.78], [3.584, 1.217, 7.721], [1.972, 0.654, 9.856], [3.217, 6.475, 8.486], [9.284, 4.809, 10.34], [3.877, 3.638, 12.549], [4.482, 0.059, 9.994], [8.622, 10.264, 10.747], [8.625, 0.993, 11.807], [2.497, 7.604, 7.575], [3.105, 3.774, 13.978], [8.548, 8.969, 5.818], [0.393, 4.509, 6.554], [1.785, 9.177, 11.588], [6.854, 7.806, 7.292], [10.115, 5.268, 8.917], [3.439, 1.129, 9.319], [8.307, 8.849, 11.41], [9.142, 8.653, 8.388], [6.147, 5.694, 6.018], [2.276, 0.732, 5.588], [8.913, 0.657, 7.355], [3.113, 2.44, 14.927], [10.33, 0.14, 5.211], [0.679, 1.278, 12.19], [8.212, 4.478, 7.262], [1.789, 0.307, 11.457], [4.796, 1.503, 5.438], [9.745, 3.318, 11.011], [2.027, 4.667, 6.508], [3.088, 7.06, 9.993], [3.201, 0.608, 12.236], [3.652, 2.553, 10.072], [0.05, 9.358, 8.808], [6.633, 3.847, 9.32], [1.03, 4.861, 18.152], [7.495, 7.772, 14.221], [1.604, 4.278, 13.684], [6.69, 4.342, 6.719], [7.545, 0.778, 5.094], [4.416, 7.71, 5.824], [2.776, 3.269, 6.098], [4.689, 0.225, 11.626], [5.593, 3.934, 7.861], [2.401, 5.958, 5.54], [9.656, 5.201, 7.37], [9.346, 6.672, 6.759], [9.371, 2.668, 13.693], [8.824, 0.057, 5.823], [4.631, 2.944, 11.317], [1.807, 7.784, 10.73], [0.786, 8.116, 9.537], [1.202, 10.078, 5.916], [2.55, 5.073, 7.996], [4.798, 6.534, 8.14], [9.48, 5.741, 11.647], [5.672, 3.923, 10.597], [6.364, 1.635, 5.852], [7.736, 4.96, 9.808], [6.475, 1.238, 7.434], [9.73, 2.131, 12.176], [3.366, 1.736, 6.205], [7.773, 1.135, 8.417], [0.888, 9.844, 7.506], [0.842, 8.013, 15.809], [8.456, 7.984, 7.084], [6.737, 3.186, 5.606], [1.508, 6.643, 11.811], [7.533, 0.063, 9.582], [1.851, 8.677, 5.322], [4.479, 3.373, 19.764], [4.619, 2.195, 23.48], [6.686, 3.97, 15.06], [8.267, 3.328, 19.834], [1.067, 8.634, 19.829], [2.868, 1.047, 23.904], [2.859, 2.137, 20.063], [2.733, 7.456, 19.663], [2.866, 10.112, 22.376], [6.371, 10.111, 22.375], [2.934, 4.667, 20.11], [4.618, 3.448, 21.898], [6.289, 7.183, 20.001], [6.371, 8.738, 23.845], [9.869, 8.737, 23.856], [8.13, 8.7, 21.893], [0.621, 9.573, 15.506], [2.866, 6.299, 23.905], [6.838, 1.756, 16.468], [4.619, 0.723, 22.089], [9.866, 4.857, 22.381], [8.118, 5.976, 22.085], [6.37, 1.046, 23.903], [2.889, 9.91, 20.292], [6.411, 0.415, 17.982], [4.618, 7.446, 23.477], [8.169, 8.448, 19.778], [1.11, 8.7, 21.893], [8.121, 3.45, 21.896], [9.751, 9.857, 20.265], [6.444, 9.778, 20.131], [1.651, 2.127, 17.849], [1.118, 0.727, 22.087], [2.865, 4.859, 22.383], [4.617, 5.973, 22.09], [1.204, 3.374, 19.592], [6.324, 4.298, 20.194], [6.37, 3.488, 23.851], [4.824, 1.869, 18.352], [8.12, 0.726, 22.084], [8.269, 9.714, 18.073], [1.037, 10.111, 18.405], [1.117, 3.448, 21.901], [2.864, 8.739, 23.844], [6.368, 6.298, 23.903], [8.12, 2.193, 23.478], [6.368, 4.86, 22.38], [4.64, 8.427, 19.82], [4.619, 8.698, 21.893], [4.696, 4.532, 17.995], [10.099, 7.362, 19.552], [4.224, 8.772, 16.455], [10.086, 2.154, 19.726], [7.78, 1.579, 19.011], [9.868, 4.605, 20.167], [8.12, 7.446, 23.476], [6.635, 6.328, 16.401], [9.864, 3.485, 23.854], [9.726, 0.684, 18.416], [8.438, 2.991, 15.522], [1.115, 7.446, 23.477], [4.048, 4.767, 14.913], [9.865, 6.294, 23.905], [9.869, 10.108, 22.378], [9.868, 1.042, 23.906], [1.116, 5.974, 22.089], [2.922, 0.661, 18.605], [3.146, 0.069, 16.522], [4.565, 9.826, 18.394], [6.351, 5.901, 18.369], [2.868, 3.488, 23.856], [1.117, 2.193, 23.483], [6.007, 6.258, 12.631], [0.426, 5.769, 13.091], [7.944, 4.499, 18.245], [8.039, 7.078, 18.258], [5.749, 5.966, 14.576], [2.257, 7.695, 16.634], [7.922, 8.184, 16.265], [4.716, 7.314, 17.956], [5.472, 1.642, 11.838], [9.679, 1.555, 16.594], [9.682, 5.681, 17.875], [6.15, 9.519, 16.475], [0.673, 7.103, 14.472], [10.1, 7.399, 16.733], [9.442, 4.55, 16.159], [4.636, 7.626, 14.934], [1.376, 1.115, 15.76], [5.425, 9.475, 12.274], [2.89, 6.005, 18.065], [7.666, 2.578, 9.152], [6.798, 8.038, 12.451], [5.031, 2.995, 16.194]]}, "structure_after_r2SCAN": {"cell_angstrom": [10.5, 10.5, 29.0], "elements": "O Si Si O O Si Si O O Si O O Si O O O O O Si O O O O O O O O O Si O O Si O O O Si Si O O O Si O O O Si O O Si O O Si Si Si O Si O O O O Si O O Si Si Si O Si Si O O O O Hf Hf O Hf Hf O O O Hf Hf O O O O O O O O O O Hf O O O Hf Hf Hf O O O O O O Hf O Hf O O O O O O O O O Hf Hf Hf O O O Hf O O O Hf O O Hf Hf Hf O O Hf O O Hf O O Hf O Hf O Zr O O Zr O Eu O O O Zr O O O O O Eu O Eu O Zr Eu", "tags": "1000101111101001001100001010101011101111000010000101110001101010001001101211121122121222121222211212211122211212112222212111111212112122221111221111111111111111111111", "positions_angstrom": [[10.128, 10.466, 9.922], [2.773, 7.508, 5.976], [5.548, 6.995, 6.78], [3.584, 1.217, 7.721], [2.086, 0.517, 9.852], [3.217, 6.475, 8.486], [9.286, 4.745, 10.27], [3.619, 4.29, 12.111], [4.643, 0.413, 10.069], [8.704, 10.325, 10.729], [8.742, 1.039, 11.804], [2.497, 7.604, 7.575], [3.116, 4.25, 13.651], [8.548, 8.969, 5.818], [0.393, 4.509, 6.554], [1.754, 9.099, 11.631], [6.854, 7.806, 7.292], [10.115, 5.268, 8.917], [3.441, 1.216, 9.312], [8.432, 8.879, 11.316], [9.142, 8.653, 8.388], [6.147, 5.694, 6.018], [2.276, 0.732, 5.588], [8.913, 0.657, 7.355], [3.286, 2.755, 14.208], [10.33, 0.14, 5.211], [0.806, 1.277, 12.149], [8.212, 4.478, 7.262], [1.852, 0.192, 11.436], [4.796, 1.503, 5.438], [9.869, 3.226, 10.702], [2.027, 4.667, 6.508], [2.981, 6.944, 10.025], [3.211, 0.507, 12.288], [3.419, 2.689, 10.006], [0.05, 9.358, 8.808], [6.632, 3.861, 9.269], [1.345, 4.837, 17.255], [7.66, 7.435, 13.436], [1.622, 4.738, 13.9], [6.69, 4.342, 6.719], [7.545, 0.778, 5.094], [4.416, 7.71, 5.824], [2.776, 3.269, 6.098], [4.73, 0.563, 11.71], [5.593, 3.934, 7.861], [2.401, 5.958, 5.54], [9.656, 5.201, 7.37], [9.346, 6.672, 6.759], [9.707, 2.969, 13.393], [8.824, 0.057, 5.823], [4.395, 3.272, 11.162], [1.702, 7.671, 10.787], [0.763, 8.125, 9.557], [1.202, 10.078, 5.916], [2.55, 5.073, 7.996], [4.798, 6.534, 8.14], [9.338, 5.523, 11.672], [5.587, 4.008, 10.451], [6.364, 1.635, 5.852], [7.739, 4.948, 9.754], [6.475, 1.238, 7.434], [9.885, 2.193, 11.974], [3.366, 1.736, 6.205], [7.773, 1.135, 8.417], [0.888, 9.844, 7.506], [1.07, 8.384, 15.279], [8.456, 7.984, 7.084], [6.737, 3.186, 5.606], [1.222, 6.61, 11.868], [7.561, 0.085, 9.608], [1.851, 8.677, 5.322], [4.773, 3.36, 18.844], [4.914, 2.15, 22.497], [6.9, 4.036, 14.291], [8.576, 3.238, 18.874], [1.305, 8.533, 18.806], [3.163, 1.001, 22.921], [3.181, 2.074, 19.162], [2.939, 7.406, 18.52], [3.161, 10.067, 21.394], [6.667, 10.066, 21.392], [3.224, 4.606, 19.207], [4.914, 3.402, 20.915], [6.519, 7.189, 19.044], [6.666, 8.693, 22.862], [10.164, 8.692, 22.873], [8.425, 8.654, 20.91], [0.676, 9.923, 15.092], [3.162, 6.254, 22.922], [7.196, 1.817, 15.718], [4.914, 0.678, 21.106], [10.162, 4.812, 21.398], [8.414, 5.93, 21.102], [6.665, 1.001, 22.92], [3.2, 9.796, 19.325], [6.749, 0.363, 17.118], [4.914, 7.4, 22.494], [8.407, 8.439, 18.871], [1.406, 8.654, 20.91], [8.416, 3.404, 20.913], [10.036, 9.824, 19.3], [6.722, 9.774, 19.172], [2.101, 2.24, 16.948], [1.413, 0.681, 21.105], [3.161, 4.813, 21.4], [4.913, 5.928, 21.107], [1.574, 3.33, 18.659], [6.677, 4.286, 19.21], [6.666, 3.442, 22.868], [5.182, 1.825, 17.526], [8.416, 0.681, 21.102], [8.59, 9.688, 17.166], [1.389, 10.21, 17.596], [1.413, 3.403, 20.918], [3.16, 8.693, 22.862], [6.664, 6.252, 22.92], [8.416, 2.148, 22.495], [6.664, 4.814, 21.397], [4.808, 8.368, 18.82], [4.915, 8.653, 20.91], [5.012, 4.514, 17.127], [10.231, 7.26, 19.034], [4.607, 8.924, 15.453], [10.421, 2.147, 18.817], [8.105, 1.477, 18.193], [10.12, 4.599, 19.194], [8.416, 7.4, 22.493], [6.896, 6.35, 15.582], [10.16, 3.44, 22.872], [10.033, 0.648, 17.541], [8.639, 3.352, 15.142], [1.41, 7.401, 22.494], [4.204, 5.087, 14.57], [10.161, 6.248, 22.922], [10.164, 10.062, 21.395], [10.164, 0.997, 22.923], [1.412, 5.929, 21.106], [3.255, 0.652, 17.673], [3.537, 0.265, 15.56], [4.861, 9.8, 17.426], [6.59, 5.901, 17.454], [3.164, 3.443, 22.873], [1.413, 2.147, 22.5], [5.958, 6.426, 11.786], [0.03, 5.832, 13.266], [8.348, 4.317, 17.173], [8.357, 7.014, 17.399], [6.053, 5.966, 13.754], [2.664, 7.97, 15.463], [8.424, 8.086, 15.358], [5.0, 7.317, 16.976], [5.14, 2.094, 12.026], [9.976, 1.955, 15.977], [10.076, 5.796, 17.377], [6.568, 9.519, 15.558], [0.114, 7.622, 14.118], [10.905, 7.718, 16.678], [9.638, 5.216, 15.2], [5.046, 7.766, 13.958], [1.539, 1.461, 14.846], [5.687, 9.97, 12.318], [3.168, 5.988, 16.68], [7.639, 2.57, 9.153], [6.648, 8.231, 11.942], [5.263, 2.896, 15.364]]}, "run_times": ["melt and quench of 2 cells with the learned potential PET-MAD, 64 runs (166 atoms): 3,130 to 5,239 s each on 4 vCPUs (AMD EPYC, Intel Xeon).", "r²SCAN relaxation in VASP, 128 runs (166 atoms): 823 to 12,157 s each on 16 vCPUs (AMD EPYC, Intel Xeon).", "HSE06 single point in VASP, 4 runs (166 atoms): 1,653 to 2,322 s each on 16 vCPUs (AMD EPYC, Intel Xeon)."]}